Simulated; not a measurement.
{"formula": "Cs2PdH2", "space_group": "Pnnm", "property": "orbital make-up of the electronic states", "method": {"name": "r²SCAN+rVV10, with Löwdin's projections of the states", "program": "our DFT code", "known_error": "In our tests on 61 crystals, our DFT code and VASP agreed within 0.05 eV on a centre and 1 point on a share nine times in ten, but another choice of orbitals often changes a share by 10 to 60% of itself, and typically moves a centre by 0.1 eV, or by 0.3 for an early metal's d and 0.7 for a metal's p."}, "notes": ["Our DFT code projects the states on free atoms' orbitals, made orthogonal by Löwdin's method, and our own script averages over energy, so counts and shares are approximate.", "A shell's centre is the mean energy of the middle 80% of its filled states, over all its element's atoms, and its marks are the means around their 10% and 90% points. Its count includes its share of the bonds, so a formally empty shell has one too.", "Energies are from the valence-band top, and states are counted down to −12 eV, or −17 for Cs 5p. A shell may have gaps between its marks, so its centre is a mean and needn't be a level. Weight in a distant band can pull a mark far out, and the centre too.", "The shares of the highest filled and the lowest empty state are means over any states that are degenerate with them. Those within 0.3 eV can differ, since a flatter band nearby can outweigh that state.", "The empty d shell of Cs isn't projected on, so the other atoms' shares take in part of that weight.", "These states are calculated without spin–orbit coupling, which would split Cs 5p.", "The remaining notes are on the crystal's structure and ground state.", "The gap in r²SCAN+rVV10 is typically 20 to 30% too narrow, by our tests."], "caution": "Some of these results are doubtful; see the notes after them.", "values": {"filled_shells": {"Cs 5p": {"electrons_per_atom": 6.0, "centre_eV": -8.78, "lower_mark_eV": -9.2, "upper_mark_eV": -8.4}, "Pd 4d": {"electrons_per_atom": 9.6, "centre_eV": -0.75, "lower_mark_eV": -2.3, "upper_mark_eV": -0.5}, "H 1s": {"electrons_per_atom": 1.4, "centre_eV": -2.38, "lower_mark_eV": -4.7, "upper_mark_eV": -1.1}}, "shares_within_0.3_eV_of_the_valence_band_top_percent": {"Pd 4d": 44, "H 1s": 7, "the rest": 49}, "shares_within_0.3_eV_of_the_conduction_band_bottom_percent": {"Pd 4d": 1, "H 1s": 1, "the rest": 98}, "shares_of_the_highest_filled_state_percent": {"Pd 4d": 51, "H 1s": 11, "the rest": 38}, "shares_of_the_lowest_empty_state_percent": {"the rest": 99}}, "structure": {"cell": {"a": 6.09, "b": 8.265, "c": 6.064}, "sites": [["Cs", "4g", 0.4515, 0.2522, 0], ["Pd", "2a", 0, 0, 0], ["H", "4g", 0.0569, 0.8017, 0]], "relaxed_in": "r²SCAN+rVV10", "starting_structure": "a calculated one from the Alexandria database"}, "ground_state": {"method": "r²SCAN+rVV10", "program": "our DFT code", "energy_above_hull_meV_per_atom": 26, "magnetic_order": "none"}, "notes_on_the_results": {"notes": ["The highest energy at which Cs 5p holds most of the states is −8.32 eV, and the next band begins 3.80 eV above that.", "The rest of the states lies in shells that aren't named, such as most elements' outer s, or in no orbital, as between the atoms. At the valence-band top and conduction-band bottom it is so large that the named shells are a poor description. Most metals' empty p shells aren't projected on, so their neighbours' counts and shares take in part of that weight.", "The remaining notes are on the crystal's structure and ground state.", "The crystal's relaxation began in space group P2_1/c with 10 atoms in the primitive cell, and ended within 0.03 Å of the higher symmetry of space group Pnnm.", "Started from a learned potential's guess instead, DFT relaxes the crystal into another form, with space group Pnnm and 31.42 Å³ per atom, which is 5 meV per atom lower.", "The crystal lies 26 meV per atom above another structure of this formula, one built by analogy with a form of Na₂PdH₂, in space group I4/mmm."]}, "run_times": {"this_property": ["Our DFT code, r²SCAN+rVV10 single point with density of states (10 atoms, 48 k-points, 567-point k-mesh for the density of states): 34 s on 16 vCPUs (Intel Xeon)."]}}